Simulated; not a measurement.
{"formula": "Tl4Ce3PuSe8", "space_group": "R-3m", "property": "Bader charges", "method": {"name": "r²SCAN+rVV10, with Bader's analysis of the density", "program": "our DFT code", "known_error": "In our tests on over 100 crystals, our DFT code's and VASP's mean charges of an element differed by 0.01 e in the median, and by about 0.3 e at most, in perchlorates, where our DFT code's match a calculation with all the electrons."}, "notes": ["A Bader charge is not an oxidation state: in a salt it's usually smaller, and in an alloy it also counts how the atoms share the space.", "Our own script averages the atoms' charges, and gives any maximum of the density on a bond between two like atoms of a non-metal or metalloid to those atoms.", "The values leave out spin–orbit coupling.", "The remaining notes are on the crystal's structure and ground state.", "r²SCAN leaves the 4f electron of trivalent Ce at the Fermi level, which can make an insulator a metal. A partly filled 4f shell has several states in r²SCAN, and a calculation can end in one that is up to 0.1 eV per atom above the lowest.", "A partly filled 5f shell has several states in r²SCAN, and a calculation can end in one that is up to 0.1 eV per atom above the lowest, with another gap and another ranking of the magnetic orders.", "r²SCAN puts the filled 5f levels of plutonium too high and the empty ones too low, so the real gap may be much wider than r²SCAN's.", "The ground state's two gaps alone don't show whether spin–orbit coupling has inverted the bands.", "r²SCAN+rVV10 can choose the wrong magnetic order, or give one to a crystal that really has none."], "caution": "Some of these results are doubtful; see the notes after them.", "structure": {"cell": {"a": 8.64, "c": 22.804}, "sites": [["Tl", "3a", 0, 0, 0], ["Tl", "9e", 0.5, 0, 0], ["Ce", "9d", 0.5, 0, 0.5], ["Pu", "3b", 0, 0, 0.5], ["Se", "6c", 0, 0, 0.2379], ["Se", "18h", 0.1649, 0.8351, 0.5703]], "relaxed_in": "r²SCAN+rVV10", "starting_structure": "a calculated one from the Alexandria database"}, "values": {"mean_charges_e": null}, "ground_state": {"method": "r²SCAN+rVV10", "program": "our DFT code", "energy_above_hull_meV_per_atom": 7, "magnetic_order": "ferromagnetic", "kind_of_order_is_decided_in_this_method": false}, "notes_on_the_results": {"notes": ["A run for this analysis departs from the ground state's: the energy differs by over 25 meV per atom and a moment differs by 3.94 μB. So one of the two isn't converged, or they are in different states. For that reason its figures, which follow, don't count as the crystal's values.", "Bader charges, in e, as each element's mean: Tl +0.56, Ce +1.78, Pu +1.72 and Se −1.16.", "The atoms' regions have mean volumes, in Å³, of: Tl 31.7, Ce 21.4, Pu 22.1 and Se 34.8.", "The remaining notes are on the crystal's structure and ground state.", "The ground state's moments on plutonium are the spins alone, without the orbital moments that spin–orbit coupling brings. The real moments on plutonium, and their order, may be quite different, or they may vanish.", "The magnetic order is undecided, since the lowest states are too close to rank with confidence.", "The magnetic order is in doubt, since the runs that ranked the orders may have filled the orbitals differently."]}, "run_times": {"this_property": ["Our DFT code, r²SCAN+rVV10 single point with Bader charges (16 atoms, 448 k-points, spin-polarised): 10 min on 16 vCPUs (Intel Xeon).", "Our DFT code, r²SCAN+rVV10 single point with Bader charges (16 atoms, 448 k-points, spin-polarised): 18 min on 32 vCPUs (Intel Xeon).", "Together these used 12 vCPU-hours."]}}